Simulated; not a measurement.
{"formula": "CdP2", "space_group": "P4_32_12", "property": "barrier to an ion's migration", "of": {"ion": "Cd", "charge": 2, "mechanism": "vacancy", "path": "the easiest"}, "method": {"name": "r²SCAN in a supercell, on paths from nudged elastic bands in the learned potential PET-MAD", "program": "The DFT code, with UPET 0.3.1 and ASE 3.30 for the paths", "known_error": "For doubly charged ions in crystals without moments we have compared only four barriers with measurements, which plain r²SCAN missed by 0.1 to 0.3 eV, three of them too low."}, "notes": ["The barrier is the least energy, above the lowest form of one isolated vacancy, at which the hops that were found join into an endless path. The energy to make the vacancy, its binding to other defects, and zero-point motion are left out.", "The supercell has 96 atoms and repeats every 10.6 Å, with the crystal's lattice held. The vacancy is made by removing Cd²⁺, against a uniform background charge, so no polaron goes with it.", "The potential's own figures and the size corrections come from structures that the learned potential PET-MAD relaxed and DFT didn't. The potential was trained on r²SCAN, and has no notion of charge.", "Each energy has its own size correction, for the strain between the defect and its periodic copies, which the potential finds in a cell of 192 atoms. By a sum over point charges, the charge's interaction with its copies makes the barrier too high by about 0.6 eV divided by the static permittivity, which wasn't calculated.", "The search follows a limited number of forms and hops, and can miss a lower path.", "Fixed settings of the search for hops, unless a run says otherwise: BFGS relaxes the defect's forms to 0.015 eV/Å or for 150 steps, whichever comes first. Each hop is first relaxed halfway along, in up to 5 of the roomiest ways past the atoms in between. Only hops that may bear on a barrier, and a few more, get a band, by one of those ways. Another way gets one only if its middle lies below that band's top, so a lower way can be missed. A band starts with 5 to 9 images between its ends, and has springs of 1 eV/Å² and the improved tangent. FIRE moves it to 0.3 eV/Å or for 25 steps, and then, with its top image climbing and looser limits for the others, to 0.04 eV/Å or for 80 steps. A band that passes a resting place is split there. A top image that hasn't settled is then moved on its own, by BFGS. A hop is given up if its ends relax to other places, if over 0.12 eV/Å is left on its top image, or if an atom jumps over 2.2 Å between images. In a larger cell BFGS relaxes each form and saddle to 0.01 eV/Å or for 110 steps, with a saddle kept from moving along its unstable mode, or along its band if none is found. It counts as lost there if its fastest atom's distance to one of its 4 nearest neighbours changes by over 0.3 Å. Any band still running 120 minutes into the search is stopped, and so is any relaxation at 180 minutes.", "Fixed settings of the denser bands in PET-MAD: up to 12 hops that still have no saddle, and may decide the easiest path or the barrier that was asked for, get such bands from two starts, and keep the lower. Those have 7 to 35 images between their ends, whatever number the run has set, and springs of 5 eV/Å². FIRE moves them whole for up to 250 steps, and only then do their top images climb, by BFGS. They are given up 220 minutes into the search, and in this potential the search's other two limits on time are 180 minutes longer than usual.", "Fixed settings of DFT's correction of a hop: it takes up to 10 quasi-Newton steps, which start from the potential's force constants and move no atom over 0.2 Å. They end once the next is predicted to change the energy by under 0.02 eV, or 0.06 after the last that is allowed, and that change is added. A saddle whose first forces reach 0.15 eV/Å (rms) is also tested by a step off it, if any step is left.", "The remaining notes are on the crystal's structure and ground state.", "The gap in r²SCAN is typically 20 to 30% too narrow, by our tests."], "values": {"barrier_eV": 0.72, "path_crosses_the_crystal": "along ⟨110⟩, or along a like direction in a separate row", "hops_calculated_in_DFT": [{"between": "two Cd sites", "length_Å": 4.23, "saddle_above_the_lowest_form_eV": 0.72}], "neighbours_of_the_moving_ion": {"at_the_limiting_saddle": "3 P at 2.46 to 2.64 Å, 2 more P at 3.15 to 3.49 Å and 1 Cd at 3.56 Å", "nearest_other_atom_there": "P at 3.72 Å", "nearest_P_there_had_they_not_moved": "2.19 to 2.71 Å", "nearest_P_when_it_is_on_its_lattice_site": "4 at 2.55 to 2.60 Å"}, "size_correction_in_the_barrier_eV": -0.05, "by_the_learned_potential_alone": {"barrier_eV": 0.76, "energies_along_the_limiting_hop_without_size_correction_eV": [0.01, 0.17, 0.67, 0.81, 0.78, 0.76, 0.54, 0.17, 0.01], "limiting_hop_bows_by_Å": 0.7}}, "structure": {"cell": {"a": 5.317, "c": 19.838}, "sites": [["Cd", "8b", 0.1264, 0.3477, 0.2016], ["P", "8b", 0.0202, 0.0231, 0.626], ["P", "8b", 0.1925, 0.7147, 0.4348]], "relaxed_in": "r²SCAN", "starting_structure": "a calculated one from the Materials Project"}, "ground_state": {"method": "r²SCAN", "program": "dft", "energy_above_hull_meV_per_atom": 0, "magnetic_order": "none"}, "notes_on_the_results": {"notes": ["On the potential's vacancy and saddle, r²SCAN found forces of 0.07 eV/Å (rms). Relaxing them in r²SCAN moved atoms by up to 0.11 Å. That took 1 step for the vacancy and 1 step for the saddle.", "Of 8 candidate hops, the potential has a finished band for 5. With no correction for the cell's size, it has the limiting hop's top at 0.81 eV. The lowest hops that this calculation left to the potential are one of 4.05 Å, with its top at 1.23 eV; one of 4.40 Å, at 1.38 eV; one of 4.17 Å, at 1.47 eV. Those with no finished band include one of 5.32 Å along a, whose roughly relaxed middle lies at 2.56 eV.", "By the potential alone, on structures that it relaxed and with its size corrections, joining hops into one network in the ab plane takes 0.42 eV more than its own easiest path.", "Joining hops into one network in all three directions takes 1.34 eV, by a calculation that rests partly on structures which only the potential relaxed.", "In the supercell the potential has 0.81 eV for the saddle that limits its own easiest path, and on the same structures, with no atom moved, a second potential, PET-OMat, has 0.72 eV."]}, "run_times": {"this_property": ["The learned potential PET-MAD, relaxations and nudged elastic bands for a vacancy's hops, then single points of the smaller cell in PET-OMat (95 atoms, at least 5 paths, minima and saddles relaxed again with 191 atoms): 3.8 min on 16 vCPUs (AMD EPYC).", "The learned potential PET-MAD, finite-difference Hessian to precondition DFT's steps, 2 runs (95 atoms): 84 to 86 s each on 4 vCPUs (Intel Xeon).", "r²SCAN single point, 4 runs (95 atoms, 1 k-point, charged cell): 13 to 17 s each on 16 vCPUs (AMD EPYC), summing to 63 s.", "Together these used 89 vCPU-minutes."]}}